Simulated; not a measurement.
{"material": "amorphous Si₁O₁.₂₂N₀.₅₂ on monolayer MoS₂", "family": "amorphous insulators on monolayer channels", "design": {"channel": "MoS2", "host": "Si", "guest": null, "share": 0.3, "nitrogen": 0.3}, "what": "one periodic stack of amorphous Si₁O₁.₂₂N₀.₅₂ and monolayer MoS₂, with two interfaces", "formula": "Mo12H8N26O61S24Si48", "method": "A stack is periodic, with one perfect trigonal prismatic sheet of 12 formula units between the two faces of a film of the insulator. The film was melted and quenched alone by the learned potential PET-MAD, with every mass set to 25 u, and four hydrogens on each face, which extra anions balance (two H₂O in an oxide). Restraints kept it within 21 Å, the anions apart, and each hydrogen on an anion near its face. That potential, with D3's dispersion, laid the sheet on the film and set the stack's height. Then r²SCAN+rVV10 relaxed its atoms for up to about eight steps at Γ, and r²SCAN at one other k-point lined up the sheet and the film's middle by the potentials at their atoms. The insulator's edges are medians over 6 cells of the glass alone, which PET-MAD quenched and r²SCAN relaxed. They are from PBE0 with 1/ε∞ of exact exchange, in one snapshot of PET-MAD's zero-point and 300 K vibrations. The sheet is cut from the 2H crystal, as r²SCAN+rVV10 relaxes that. Its edges are the free sheet's in HSE06, each moved as spin–orbit coupling moves r²SCAN's. The code is our DFT code, but for the crystal, the spin–orbit shifts and the glass's ε∞, which are VASP's.", "check_against_measurements": {"summary": "This method failed its check, against 20 barriers for holes by photoemission on MoS₂ and WS₂ of one or more layers. A change of insulator was 1.31 eV off (root mean square), where 0.5 was allowed and predicting no change gives 1.28. The values were 1.0 eV off, and the worst, one each of TiO₂ and ZnO, 2.5 eV. Three changes of channel on silica were 0.95 eV off, against 0.57. Six conduction edges by internal photoemission were from 0.4 eV too low to 1.4 eV too high. These figures are from before hydrogen was tethered to the anions in the melt. The channel's gap, which the barrier for electrons subtracts, is unchecked, as are the density, the permittivity and the bonds.", "properties": {}}, "caveats": ["The barriers rest on the dipoles of the film's faces, which the potential and the assumed amount of hydrogen set, and the standard errors leave that out. The potential feels no long-range field, and nothing keeps a film unpolarised. So a stack's barriers are for the film's middle, between faces whose own can differ by 2 eV. An insulator that is grown on a sheet may meet it quite differently, and its screening of the sheet's gap isn't included.", "A stack has a gap if r²SCAN gives it over 0.3 eV at its one k-point. The others are averaged in, and the mean is unsound if they are the majority.", "By our own rule, a cell is partly crystallised if its cations' strongest Bragg peak is over half a perfect crystal's. Glassy ones have 0.15 to 0.4 of it, and some lie between.", "The hybrid's gaps of these glasses can miss those of real films by about 2 eV either way. Silica's is 9.9 eV against a measured 8.9 (Afanas'ev and Stesmans, 2000).", "The quick quench leaves defects in some films, such as molecules of water, or silicon with under four anions."], "against_photoemission": "This very pair wasn't compared. In the check's SiO₂ on monolayer MoS₂, the insulator's conduction edge over the channel's valence edge is 1.41 eV above one group's measured value. In the check's SiO₂ on multilayer MoS₂, the insulator's conduction edge over the channel's valence edge is 0.97 eV above one group's measured value. Nitrogen moves the valence edge, and this design may miss by another amount.", "this_stack": {"electron_barrier_ev": 2.978, "hole_barrier_ev": 1.509, "r2scan_gap_at_one_k_point_ev": 1.438}, "mean_of_all_stacks": {"electron_barrier_ev": 2.7, "hole_barrier_ev": 1.786, "percent_with_a_gap": 62.5}, "partly_crystallised": false, "strongest_bragg_peak_of_the_cations": 0.202, "closest_pair_across_without_hydrogen": {"atoms": "S–O", "angstrom": 2.97}, "hydrogens_on_no_anion": 0, "oxygens_with_two_or_more_hydrogens": 0, "silicons_with_under_four_anions": 2, "quench_ps": 13.8, "structure_from_learned_potential": {"lattice_angstrom": [[11.0, 0.0, 0.0], [-5.5, 9.526, 0.0], [0.0, 0.0, 28.592]], "sites_fractional": [["Mo", 0.1672, 0.6803, 0.0565], ["S", 0.8328, 0.3464, 0.0026], ["S", 0.8352, 0.3483, 0.1111], ["Mo", 0.3329, 0.0137, 0.0578], ["S", 0.0005, 0.6808, 0.0023], ["S", 0.002, 0.6822, 0.1105], ["Mo", 0.1662, 0.1801, 0.0572], ["S", 0.8328, 0.8465, 0.0026], ["S", 0.8341, 0.8476, 0.1114], ["Mo", 0.3334, 0.5139, 0.0572], ["S", 0.0004, 0.1795, 0.0025], ["S", 0.9996, 0.1804, 0.1112], ["Mo", 0.5002, 0.8465, 0.0573], ["S", 0.1675, 0.5134, 0.0023], ["S", 0.1656, 0.5125, 0.1106], ["Mo", 0.4999, 0.3482, 0.0584], ["S", 0.1675, 0.0142, 0.0028], ["S", 0.1652, 0.0134, 0.1116], ["Mo", 0.6667, 0.6808, 0.0573], ["S", 0.3339, 0.3471, 0.0033], ["S", 0.3317, 0.3473, 0.112], ["Mo", 0.8338, 0.0134, 0.057], ["S", 0.5001, 0.6804, 0.003], ["S", 0.4998, 0.6803, 0.1117], ["Mo", 0.6671, 0.1804, 0.0576], ["S", 0.3346, 0.8483, 0.003], ["S", 0.3334, 0.8464, 0.1113], ["Mo", 0.8343, 0.5143, 0.0569], ["S", 0.4995, 0.1826, 0.0047], ["S", 0.5005, 0.1807, 0.1126], ["Mo", 0.0, 0.8473, 0.0567], ["S", 0.6658, 0.5135, 0.0032], ["S", 0.6686, 0.5157, 0.112], ["Mo", 0.0001, 0.3461, 0.0564], ["S", 0.6666, 0.0136, 0.0031], ["S", 0.6677, 0.0136, 0.1117], ["N", 0.2619, 0.2219, 0.5809], ["Si", 0.445, 0.5093, 0.815], ["Si", 0.0932, 0.2683, 0.2788], ["O", 0.5004, 0.4006, 0.6032], ["Si", 0.2789, 0.699, 0.2681], ["Si", 0.5681, 0.6691, 0.5138], ["Si", 0.866, 0.1483, 0.439], ["O", 0.1143, 0.0511, 0.8226], ["Si", 0.8193, 0.4492, 0.2429], ["Si", 0.6176, 0.8033, 0.8086], ["O", 0.9645, 0.602, 0.6371], ["O", 0.45, 0.9248, 0.5692], ["Si", 0.8077, 0.1613, 0.3363], ["O", 0.4023, 0.4798, 0.3459], ["O", 0.7715, 0.8712, 0.831], ["O", 0.8936, 0.5751, 0.2062], ["O", 0.7382, 0.2583, 0.6669], ["O", 0.7737, 0.4572, 0.575], ["O", 0.6998, 0.4724, 0.6624], ["O", 0.8112, 0.6991, 0.6045], ["O", 0.1953, 0.5921, 0.6315], ["N", 0.4925, 0.4906, 0.5159], ["N", 0.2814, 0.1466, 0.7598], ["N", 0.992, 0.4864, 0.3819], ["O", 0.4782, 0.7694, 0.6299], ["Si", 0.8358, 0.9246, 0.3694], ["O", 0.3432, 0.7315, 0.7522], ["N", 0.0419, 0.2495, 0.4339], ["O", 0.5018, 0.4206, 0.4241], ["O", 0.5379, 0.1873, 0.4118], ["O", 0.9942, 0.199, 0.2321], ["Si", 0.9081, 0.6429, 0.4773], ["N", 0.4427, 0.1942, 0.6654], ["Si", 0.4944, 0.999, 0.7931], ["O", 0.328, 0.8669, 0.2687], ["Si", 0.509, 0.321, 0.2753], ["Si", 0.1687, 0.0884, 0.3426], ["Si", 0.8183, 0.1045, 0.5478], ["N", 0.6293, 0.3345, 0.4926], ["O", 0.4975, 0.6659, 0.838], ["N", 0.1954, 0.6461, 0.2149], ["N", 0.6146, 0.7578, 0.7499], ["O", 0.1275, 0.155, 0.2995], ["Si", 0.7866, 0.8071, 0.7302], ["O", 0.4535, 0.4274, 0.262], ["Si", 0.2612, 0.8223, 0.7394], ["Si", 0.1305, 0.1717, 0.4234], ["O", 0.4154, 0.1534, 0.2598], ["N", 0.7168, 0.1849, 0.5457], ["O", 0.3373, 0.5049, 0.5917], ["O", 0.907, 0.1547, 0.6919], ["O", 0.7502, 0.0819, 0.2845], ["Si", 0.3483, 0.6084, 0.6335], ["O", 0.3823, 0.9491, 0.8374], ["O", 0.7943, 0.4549, 0.7951], ["Si", 0.5665, 0.1994, 0.3571], ["N", 0.2642, 0.2172, 0.3839], ["Si", 0.3854, 0.4036, 0.5683], ["N", 0.7952, 0.2551, 0.4433], ["O", 0.8092, 0.2556, 0.7539], ["Si", 0.4706, 0.1078, 0.8605], ["O", 0.8941, 0.4948, 0.2934], ["Si", 0.4086, 0.2264, 0.6091], ["O", 0.1599, 0.7277, 0.6976], ["O", 0.0122, 0.951, 0.5668], ["Si", 0.2742, 0.1905, 0.8199], ["N", 0.0232, 0.9917, 0.3764], ["O", 0.7285, 0.2483, 0.3462], ["O", 0.8521, 0.6832, 0.8395], ["Si", 0.8091, 0.5574, 0.6206], ["O", 0.7054, 0.9601, 0.5786], ["O", 0.5857, 0.7456, 0.462], ["Si", 0.7573, 0.5793, 0.7965], ["O", 0.0586, 0.077, 0.6455], ["N", 0.5921, 0.1687, 0.8159], ["Si", 0.4275, 0.3652, 0.374], ["O", 0.3853, 0.5777, 0.6849], ["Si", 0.5403, 0.8497, 0.5818], ["N", 0.7492, 0.7787, 0.5241], ["Si", 0.5325, 0.071, 0.5431], ["N", 0.7992, 0.0368, 0.4861], ["Si", 0.623, 0.2027, 0.4598], ["O", 0.7511, 0.8161, 0.3322], ["Si", 0.8844, 0.795, 0.5583], ["N", 0.4119, 0.9895, 0.7396], ["O", 0.0013, 0.435, 0.694], ["O", 0.5894, 0.9313, 0.8038], ["O", 0.6549, 0.3893, 0.2479], ["O", 0.4846, 0.7247, 0.5439], ["O", 0.1621, 0.6066, 0.3079], ["O", 0.9509, 0.715, 0.5276], ["N", 0.3118, 0.3572, 0.8378], ["O", 0.9485, 0.5205, 0.474], ["O", 0.7936, 0.8729, 0.6775], ["O", 0.0081, 0.7652, 0.4388], ["O", 0.2253, 0.4184, 0.2714], ["N", 0.9676, 0.2991, 0.3081], ["O", 0.3801, 0.5123, 0.7652], ["O", 0.2252, 0.9917, 0.3214], ["Si", 0.868, 0.2756, 0.7005], ["O", 0.8393, 0.8673, 0.4292], ["Si", 0.865, 0.213, 0.2532], ["O", 0.5344, 0.1183, 0.912], ["O", 0.5165, 0.0538, 0.4858], ["Si", 0.3873, 0.5089, 0.2907], ["O", 0.147, 0.856, 0.7679], ["Si", 0.672, 0.3131, 0.55], ["Si", 0.7452, 0.8679, 0.4764], ["Si", 0.9408, 0.027, 0.6858], ["N", 0.4212, 0.6737, 0.2783], ["O", 0.7993, 0.6714, 0.7481], ["N", 0.5043, 0.1911, 0.5702], ["Si", 0.1147, 0.9894, 0.7692], ["Si", 0.6978, 0.2938, 0.7778], ["Si", 0.3621, 0.0122, 0.2926], ["Si", 0.0744, 0.1152, 0.5878], ["Si", 0.5861, 0.4532, 0.4737], ["Si", 0.9271, 0.4185, 0.4308], ["N", 0.9797, 0.1813, 0.5669], ["N", 0.5822, 0.2871, 0.7368], ["N", 0.5173, 0.3141, 0.3358], ["Si", 0.4347, 0.6543, 0.735], ["Si", 0.0098, 0.4831, 0.3257], ["O", 0.7453, 0.5869, 0.4623], ["O", 0.4815, 0.0477, 0.3318], ["O", 0.1163, 0.045, 0.4593], ["Si", 0.0106, 0.9077, 0.4289], ["Si", 0.6237, 0.3093, 0.679], ["N", 0.966, 0.9569, 0.7381], ["N", 0.8095, 0.0641, 0.3819], ["O", 0.5936, 0.509, 0.8105], ["Si", 0.4135, 0.1491, 0.7262], ["O", 0.3685, 0.172, 0.861], ["O", 0.8252, 0.3093, 0.2239], ["Si", 0.0784, 0.5854, 0.6665], ["H", 0.5162, 0.7558, 0.2873], ["H", 0.1812, 0.5535, 0.2025], ["H", 0.2429, 0.7173, 0.1888], ["H", 0.9961, 0.6169, 0.2064], ["H", 0.9504, 0.7122, 0.8391], ["H", 0.8116, 0.8149, 0.8421], ["H", 0.6061, 0.0934, 0.9155], ["H", 0.3142, 0.3539, 0.8733]]}, "structure_after_r2scan": {"lattice_angstrom": [[11.0, 0.0, 0.0], [-5.5, 9.526, 0.0], [0.0, 0.0, 28.592]], "sites_fractional": [["Mo", 0.1502, 0.7274, 0.055], ["S", 0.8153, 0.3932, 0.0005], ["S", 0.8166, 0.3936, 0.1097], ["Mo", 0.317, 0.0609, 0.0559], ["S", 0.9833, 0.7275, 0.0006], ["S", 0.9843, 0.7277, 0.1096], ["Mo", 0.1503, 0.2274, 0.0557], ["S", 0.8166, 0.8936, 0.0011], ["S", 0.8176, 0.8937, 0.1105], ["Mo", 0.3168, 0.5604, 0.0553], ["S", 0.9833, 0.2259, 0.0008], ["S", 0.9836, 0.2281, 0.1102], ["Mo", 0.4833, 0.8933, 0.0558], ["S", 0.1501, 0.5602, 0.0004], ["S", 0.1483, 0.5591, 0.1089], ["Mo", 0.4836, 0.3944, 0.0563], ["S", 0.1509, 0.0611, 0.001], ["S", 0.15, 0.0606, 0.1104], ["Mo", 0.6503, 0.7272, 0.0559], ["S", 0.3175, 0.3936, 0.0011], ["S", 0.3162, 0.3944, 0.1105], ["Mo", 0.8175, 0.0602, 0.056], ["S", 0.4841, 0.7274, 0.001], ["S", 0.4828, 0.7265, 0.1104], ["Mo", 0.6496, 0.2272, 0.0556], ["S", 0.3177, 0.8949, 0.001], ["S", 0.3162, 0.8929, 0.1102], ["Mo", 0.817, 0.5606, 0.0554], ["S", 0.4828, 0.2288, 0.0017], ["S", 0.4837, 0.2273, 0.1108], ["Mo", 0.9838, 0.8942, 0.0555], ["S", 0.6495, 0.5605, 0.0013], ["S", 0.6516, 0.5611, 0.1106], ["Mo", 0.9823, 0.3929, 0.0548], ["S", 0.6512, 0.06, 0.0018], ["S", 0.6502, 0.0605, 0.1104], ["N", 0.2645, 0.2088, 0.5812], ["Si", 0.4464, 0.5002, 0.8159], ["Si", 0.1063, 0.2597, 0.2792], ["O", 0.5037, 0.3878, 0.6027], ["Si", 0.2958, 0.6885, 0.2701], ["Si", 0.5698, 0.6555, 0.5133], ["Si", 0.8755, 0.137, 0.4387], ["O", 0.1131, 0.0414, 0.8227], ["Si", 0.8342, 0.445, 0.2435], ["Si", 0.6182, 0.7936, 0.8088], ["O", 0.9672, 0.5935, 0.6374], ["O", 0.4516, 0.9093, 0.5699], ["Si", 0.8199, 0.1555, 0.3356], ["O", 0.4038, 0.4586, 0.3465], ["O", 0.773, 0.8594, 0.8305], ["O", 0.8956, 0.5714, 0.2065], ["O", 0.7392, 0.2469, 0.6675], ["O", 0.7767, 0.4435, 0.5758], ["O", 0.7016, 0.461, 0.6629], ["O", 0.81, 0.6851, 0.6042], ["O", 0.1969, 0.5831, 0.6314], ["N", 0.4928, 0.4759, 0.5158], ["N", 0.2821, 0.1363, 0.7602], ["N", 0.001, 0.4758, 0.3826], ["O", 0.482, 0.7542, 0.6301], ["Si", 0.836, 0.9091, 0.367], ["O", 0.3426, 0.72, 0.7542], ["N", 0.0521, 0.2388, 0.4357], ["O", 0.5006, 0.4001, 0.4252], ["O", 0.5452, 0.1707, 0.4127], ["O", 0.0081, 0.1914, 0.2323], ["Si", 0.908, 0.6292, 0.4776], ["N", 0.4438, 0.1832, 0.666], ["Si", 0.4957, 0.9892, 0.7944], ["O", 0.3412, 0.8555, 0.2693], ["Si", 0.5205, 0.3079, 0.2765], ["Si", 0.1691, 0.0673, 0.3429], ["Si", 0.8212, 0.0898, 0.547], ["N", 0.6327, 0.3194, 0.4932], ["O", 0.4977, 0.6571, 0.8385], ["N", 0.213, 0.6349, 0.2168], ["N", 0.6139, 0.747, 0.7503], ["O", 0.138, 0.1456, 0.3006], ["Si", 0.7865, 0.7973, 0.7306], ["O", 0.4673, 0.416, 0.263], ["Si", 0.2622, 0.8115, 0.7408], ["Si", 0.1448, 0.1653, 0.4275], ["O", 0.4295, 0.1413, 0.2598], ["N", 0.7207, 0.1712, 0.5458], ["O", 0.3377, 0.4899, 0.593], ["O", 0.9092, 0.1453, 0.6918], ["O", 0.763, 0.0805, 0.2831], ["Si", 0.3483, 0.5953, 0.6341], ["O", 0.3854, 0.9387, 0.8392], ["O", 0.7956, 0.4454, 0.7954], ["Si", 0.5761, 0.1859, 0.3581], ["N", 0.2657, 0.1954, 0.3852], ["Si", 0.387, 0.3906, 0.5687], ["N", 0.8025, 0.2424, 0.4434], ["O", 0.8101, 0.245, 0.7545], ["Si", 0.4698, 0.0988, 0.8615], ["O", 0.9142, 0.4927, 0.293], ["Si", 0.4118, 0.2134, 0.6093], ["O", 0.1614, 0.7162, 0.6988], ["O", 0.0146, 0.9364, 0.5677], ["Si", 0.2732, 0.1806, 0.8199], ["N", 0.0171, 0.9545, 0.3703], ["O", 0.7393, 0.2408, 0.3464], ["O", 0.8538, 0.6731, 0.84], ["Si", 0.8108, 0.5454, 0.621], ["O", 0.7066, 0.9448, 0.5772], ["O", 0.5867, 0.7319, 0.4615], ["Si", 0.7587, 0.5698, 0.7969], ["O", 0.0599, 0.0646, 0.6459], ["N", 0.5919, 0.1595, 0.8171], ["Si", 0.4294, 0.3447, 0.3746], ["O", 0.3805, 0.5647, 0.6862], ["Si", 0.5419, 0.834, 0.5818], ["N", 0.7516, 0.7653, 0.523], ["Si", 0.5358, 0.056, 0.5441], ["N", 0.8047, 0.0235, 0.4851], ["Si", 0.6297, 0.1876, 0.461], ["O", 0.7345, 0.8025, 0.3318], ["Si", 0.8853, 0.7818, 0.5583], ["N", 0.4125, 0.9789, 0.741], ["O", 0.0024, 0.425, 0.6946], ["O", 0.5927, 0.9235, 0.8046], ["O", 0.6693, 0.3752, 0.2509], ["O", 0.4858, 0.709, 0.544], ["O", 0.1797, 0.597, 0.3102], ["O", 0.9518, 0.7017, 0.5278], ["N", 0.3143, 0.3479, 0.839], ["O", 0.9489, 0.5073, 0.4746], ["O", 0.7936, 0.8627, 0.6778], ["O", 0.0049, 0.7476, 0.4382], ["O", 0.2388, 0.4084, 0.2701], ["N", 0.9816, 0.2936, 0.308], ["O", 0.38, 0.5008, 0.7661], ["O", 0.2377, 0.982, 0.321], ["Si", 0.8691, 0.2651, 0.7012], ["O", 0.8384, 0.8531, 0.4272], ["Si", 0.8813, 0.2108, 0.2526], ["O", 0.5307, 0.1149, 0.9139], ["O", 0.5217, 0.038, 0.4867], ["Si", 0.3992, 0.4962, 0.2914], ["O", 0.1473, 0.8459, 0.7687], ["Si", 0.676, 0.2993, 0.5507], ["Si", 0.747, 0.854, 0.4752], ["Si", 0.9416, 0.0162, 0.686], ["N", 0.437, 0.6627, 0.2806], ["O", 0.799, 0.6612, 0.7484], ["N", 0.5095, 0.1769, 0.5716], ["Si", 0.115, 0.9795, 0.7696], ["Si", 0.699, 0.2836, 0.7787], ["Si", 0.3748, 0.0008, 0.2932], ["Si", 0.0766, 0.101, 0.5882], ["Si", 0.5874, 0.4364, 0.4744], ["Si", 0.9295, 0.4081, 0.4308], ["N", 0.982, 0.1656, 0.5663], ["N", 0.5837, 0.2761, 0.7374], ["N", 0.5228, 0.2976, 0.3371], ["Si", 0.4334, 0.6429, 0.736], ["Si", 0.0248, 0.4765, 0.3265], ["O", 0.7448, 0.5712, 0.4622], ["O", 0.4937, 0.035, 0.3323], ["O", 0.1118, 0.0231, 0.4569], ["Si", 0.0077, 0.8882, 0.425], ["Si", 0.625, 0.2981, 0.6797], ["N", 0.9664, 0.9462, 0.7382], ["N", 0.8251, 0.058, 0.3805], ["O", 0.5954, 0.5006, 0.8115], ["Si", 0.4153, 0.1391, 0.7268], ["O", 0.364, 0.1583, 0.8612], ["O", 0.8493, 0.312, 0.2227], ["Si", 0.0802, 0.5752, 0.6671], ["H", 0.5323, 0.7419, 0.2915], ["H", 0.1973, 0.5426, 0.2039], ["H", 0.2582, 0.7078, 0.1912], ["H", 0.9975, 0.6194, 0.2046], ["H", 0.952, 0.7015, 0.8399], ["H", 0.8112, 0.8024, 0.8424], ["H", 0.6027, 0.0906, 0.9182], ["H", 0.3212, 0.3418, 0.8743]]}, "definitions": "The barrier for holes is the channel's valence edge less the insulator's, and that for electrons is the insulator's conduction edge less the channel's. By our own rule, the glass's valence edge passes over one filled level for every 20 anions, which in oxides usually puts it 0.2 to 0.7 eV under the highest, and with nitrogen can put it further. Its conduction edge passes over up to as many empty levels that are spread over fewer than ten atoms.", "run_times": ["r²SCAN and HSE06 on the channel in our DFT code, 2 runs (3 to 12 atoms): 8 to 30 s each on 16 vCPUs (AMD EPYC, Intel Xeon).", "melt, quench and vibrations of the glass with PET-MAD, 6 runs (118 atoms): 2,823 to 2,901 s each on 4 vCPUs (AMD EPYC).", "r²SCAN relaxation of the glass in our DFT code, 6 runs (118 atoms): 81 to 374 s each on 16 vCPUs (AMD EPYC, Intel Xeon).", "levels of the glass in our DFT code, once with HSE06 and twice with dielectric-dependent PBE0, 6 runs (118 atoms): 159 to 203 s each on 16 vCPUs (AMD EPYC).", "melt and quench of the film with PET-MAD, 16 runs (143 atoms): 2,606 to 3,207 s each on 4 vCPUs (AMD EPYC).", "relaxation of the sheet on the film with PET-MAD and D3, 16 runs (179 atoms): 239 to 822 s each on 4 vCPUs (AMD EPYC, Intel Xeon).", "r²SCAN+rVV10 relaxation of the stack in our DFT code, 16 runs (179 atoms): 53 to 170 s each on 16 vCPUs (AMD EPYC, Intel Xeon)."]}